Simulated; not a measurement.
{"formula": "Sr3Ac2UN6", "space_group": "C2/m", "property": "orbital make-up of the electronic states", "method": {"name": "r²SCAN, with Löwdin's projections of the states", "program": "our DFT code", "known_error": "In our tests on 61 crystals, our DFT code and VASP agreed within 0.05 eV on a centre and 1 point on a share nine times in ten, but another choice of orbitals often changes a share by 10 to 60% of itself, and typically moves a centre by 0.1 eV, or by 0.3 for an early metal's d and 0.7 for a metal's p."}, "notes": ["Our DFT code projects the states on free atoms' orbitals, made orthogonal by Löwdin's method, and our own script averages over energy, so counts and shares are approximate.", "A shell's centre is the mean energy of the middle 80% of its filled states, over all its element's atoms, and its marks are the means around their 10% and 90% points. Its count includes its share of the bonds, so a formally empty shell has one too.", "What a shell has below the lowest energy that is counted, as in the 2s bands of N, O and F, is left out, so its count can be short.", "Energies are from the valence-band top, and states are counted down to −12 eV. A shell may have gaps between its marks, so its centre is a mean and needn't be a level. Weight in a distant band can pull a mark far out, and the centre too.", "In reality the 5f states of U are much changed by spin–orbit coupling and by correlation, which are left out, so their figures are only a rough guide.", "The shares of the highest filled and the lowest empty state are means over any states that are degenerate with them. Those within 0.3 eV can differ, since a flatter band nearby can outweigh that state.", "The rest of the states lies in shells that aren't named, such as most elements' outer s, or in no orbital, as between the atoms. Most metals' empty p shells aren't projected on, so their neighbours' counts and shares take in part of that weight.", "The empty d shell of Sr is projected on for the shares, and not for the counts.", "The d shells of Sr, Ac and U are wide enough to take in part of the neighbours' states, so their weight in the filled states can be too high.", "The f shell of Ac is empty in the free atom, so its count is mixed in from other states, and its weight in the filled states depends much on the projection.", "The remaining notes are on the crystal's structure and ground state.", "In our tests against measurement, r²SCAN bound U₂N₃ too strongly, by 0.12 to 0.15 eV per atom, though it had UN's formation energy right.", "The gap in r²SCAN is typically 20 to 30% too narrow, by our tests.", "With spin–orbit coupling a gap in r²SCAN is usually too narrow, so it needn't be nearer the real one than the gap without."], "values": {"filled_shells": {"Ac 6d": {"electrons_per_atom": 1.5, "centre_eV": -1.97, "lower_mark_eV": -7.9, "upper_mark_eV": -0.7}, "Ac 5f": {"electrons_per_atom": 0.5, "centre_eV": -2.18, "lower_mark_eV": -10.3, "upper_mark_eV": -0.4}, "U 6d": {"electrons_per_atom": 2.2, "centre_eV": -2.32, "lower_mark_eV": -7.2, "upper_mark_eV": -1.2}, "U 5f": {"electrons_per_atom": 2.6, "centre_eV": -1.14, "lower_mark_eV": -2.9, "upper_mark_eV": -0.5}, "N 2p": {"electrons_per_atom": 4.1, "centre_eV": -1.38, "lower_mark_eV": -2.5, "upper_mark_eV": -0.4}}, "shares_within_0.3_eV_of_the_valence_band_top_percent": {"N 2p": 77, "Sr 4d": 7, "Ac 5f": 2, "Ac 6d": 2, "U 5f": 2, "U 6d": 1, "the rest": 9}, "shares_within_0.3_eV_of_the_conduction_band_bottom_percent": {"U 5f": 70, "Sr 4d": 15, "Ac 6d": 12, "N 2p": 1, "Ac 5f": 1, "U 6d": 1, "the rest": 1}, "shares_of_the_highest_filled_state_percent": {"N 2p": 83, "U 5f": 2, "Ac 6d": 1, "Ac 5f": 1, "Sr 4d": 1, "the rest": 13}, "shares_of_the_lowest_empty_state_percent": {"Sr 4d": 38, "Ac 6d": 27, "U 5f": 25, "U 6d": 3, "N 2p": 3, "Ac 5f": 1, "the rest": 4}}, "structure": {"cell": {"a": 6.514, "b": 11.351, "c": 6.429, "beta": 109.68}, "sites": [["Sr", "2a", 0, 0, 0], ["Sr", "4g", 0, 0.3437, 0], ["Ac", "4h", 0, 0.1674, 0.5], ["U", "2d", 0, 0.5, 0.5], ["N", "4i", 0.2802, 0, 0.7098], ["N", "8j", 0.2118, 0.3586, 0.7114]], "relaxed_in": "r²SCAN", "starting_structure": "a calculated one from the Alexandria database"}, "ground_state": {"method": "r²SCAN", "program": "our DFT code", "energy_above_hull_meV_per_atom": 0, "magnetic_order": "none"}, "run_times": {"this_property": ["Our DFT code, r²SCAN single point with density of states, 2 runs (12 atoms, 100 k-points, 1,089-point k-mesh for the density of states): 28 s each on 16 vCPUs (AMD EPYC).", "Of these, the runs added for the analysis of the shells (methods run: r²SCAN) used 7.5 vCPU-minutes.", "Of these, the runs added for the analysis of the band edges (methods run: r²SCAN) used 7.5 vCPU-minutes.", "A calculation may also rest on runs that weren't added for it."]}}